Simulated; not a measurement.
{"material": "amorphous In₁₉Ge₁₃Se₆₈", "nominal_atomic_percent": {"Ge": 13.0, "In": 19.0, "Se": 68.0}, "how_its_cells_were_made": "A learned potential (a NEP) cooled 6 melts of about 100 atoms (starting temperature 1200 K) at 0.7 K/ps, under 0.3 GPa, and another, PET-MAD, annealed them. VASP, in r²SCAN+rVV10 without spin, then relaxed each glass's atoms and volume at 0 K. The melts were cooled under a load, which was chosen to bring six trial glasses near their measured densities. So fast a quench leaves more disorder than a real glass has, and the composition may really crystallise or unmix.", "cell": "Number 1 of 6. One cell's values scatter about the glass's.", "atoms_in_the_cell": {"Ge": 13, "In": 18, "Se": 66}, "structure": {"method": "A learned potential's quench, last relaxed in r²SCAN+rVV10 by our DFT code.", "cubic_cell_side_angstrom": 14.247, "positions_angstrom": {"Ge": [[6.92, 8.48, 2.18], [2.69, 13.31, 3.4], [1.58, 7.33, 1.67], [10.43, 1.24, 3.11], [12.01, 8.89, 7.46], [8.26, 7.96, 10.4], [6.77, 5.3, 3.65], [4.71, 2.13, 3.66], [4.56, 10.7, 7.77], [10.31, 2.48, 0.27], [2.91, 8.11, 8.3], [5.36, 13.42, 5.96], [10.82, 14.06, 5.81]], "In": [[11.1, 9.46, 4.27], [2.24, 13.66, 12.67], [0.5, 1.77, 10.5], [9.37, 10.5, 1.16], [5.24, 11.74, 0.69], [9.97, 4.88, 11.49], [1.73, 10.39, 0.22], [11.25, 1.3, 9.83], [13.16, 12.96, 12.3], [4.15, 2.59, 10.75], [12.79, 4.19, 8.34], [1.96, 5.1, 9.52], [5.65, 5.6, 9.33], [10.3, 11.18, 9.6], [13.07, 6.51, 5.34], [6.04, 3.05, 6.47], [11.59, 9.17, 12.27], [12.62, 8.53, 1.29]], "Se": [[5.83, 0.6, 11.58], [4.78, 8.07, 3.06], [1.79, 3.97, 2.51], [0.31, 13.52, 3.33], [12.61, 12.56, 6.28], [14.13, 6.06, 0.41], [3.95, 12.71, 8.95], [2.26, 1.96, 12.69], [2.05, 6.04, 3.61], [0.0, 14.1, 5.63], [0.99, 7.61, 9.46], [8.95, 13.1, 0.58], [7.69, 6.87, 8.42], [3.54, 11.25, 2.6], [9.07, 1.3, 12.74], [6.82, 1.64, 13.38], [13.21, 1.44, 8.24], [11.45, 2.0, 5.1], [6.79, 9.7, 0.1], [10.21, 8.25, 0.08], [11.91, 1.04, 1.26], [13.6, 9.12, 5.72], [11.34, 6.63, 7.39], [5.75, 7.01, 4.92], [7.94, 6.35, 1.85], [4.71, 9.11, 9.53], [3.62, 0.8, 2.03], [6.44, 3.11, 8.97], [13.93, 4.4, 10.71], [11.2, 4.48, 13.72], [6.56, 0.83, 4.66], [3.64, 3.05, 5.5], [3.97, 5.17, 11.34], [7.4, 4.87, 11.92], [2.7, 9.79, 6.63], [0.78, 13.19, 10.51], [0.64, 9.31, 2.57], [3.01, 13.46, 5.73], [8.26, 9.93, 3.49], [0.45, 12.77, 0.22], [10.91, 11.72, 12.29], [6.86, 13.78, 1.23], [13.99, 8.86, 13.13], [0.03, 4.47, 6.23], [5.65, 14.14, 8.21], [8.86, 2.72, 2.13], [11.48, 7.01, 3.32], [9.59, 13.41, 3.88], [10.16, 10.18, 6.67], [12.62, 10.06, 9.45], [10.23, 3.62, 9.2], [3.64, 5.95, 7.52], [7.13, 7.16, 12.36], [8.05, 4.24, 5.3], [12.33, 1.21, 12.18], [10.6, 7.32, 10.63], [2.46, 2.42, 8.8], [6.25, 11.2, 6.13], [5.47, 3.85, 2.23], [9.41, 13.68, 9.46], [8.01, 10.29, 10.4], [13.82, 4.22, 1.9], [3.17, 8.13, 0.14], [8.87, 14.05, 7.19], [11.78, 11.0, 2.24], [3.78, 11.58, 12.79]]}}, "density": {"method": "The volume that VASP's r²SCAN+rVV10 gave after the learned potential's quench.", "known_error": "It was about 4% under the measured density in 32 chalcogenide glasses and films.", "g_per_cm3": 4.72}, "thermal_conductivity": {"method": "Calculated by the harmonic theory of Allen and Feldman, in r²SCAN+rVV10 without spin, by our plane-wave PAW DFT code. That relaxed the cell's atoms again at its volume, to 0.003 eV/Å, and found its force constants by perturbation theory, at 300 eV and Γ. They were interpolated to 4×4×4 wavevectors. The long-ranged forces of the Born charges are left out in this cell, where the filled and empty levels at that k-point, which may be a defect's, lie within 0.5 eV, and the levels there are smeared by 0.05 eV. A mode's diffusivity sums its couplings to the others by the heat flux, and we gave that sum's delta function a Gaussian's standard deviation of 0.41 meV, which is four spacings of the lower half of the modes. The modes have Bose–Einstein statistics, and the structure is frozen at every temperature. Anharmonicity, the long free paths of sound waves, any electrons' heat and a film's interfaces are left out.", "known_error": "It usually reads low, and it failed its check on changes. For about 35 chalcogenide glasses and films at room temperature, it gave a median of about 0.75 of the measured value, and 0.6 to 1.15 for eight in ten. Most bulk selenides read about 0.7, as did Ge₂Sb₂Te₅, the best-measured film, while one laboratory's films and two Te-rich glasses mostly read high. It followed the changes among bulk Ge–Ga–Se glasses, but among like tellurides it did worse than assuming none. Other temperatures are unchecked, and many such glasses soften or crystallise below 600 K.", "at_300_k_w_per_m_k": 0.151, "along_x_y_and_z_at_300_k_w_per_m_k": [0.145, 0.173, 0.134], "by_temperature_w_per_m_k": {"100 K": 0.136, "150 K": 0.145, "200 K": 0.148, "250 K": 0.15, "300 K": 0.151, "400 K": 0.152, "500 K": 0.152, "600 K": 0.152}}, "run_times": ["r²SCAN+rVV10 relaxation, perturbation theory and Allen–Feldman sums in our DFT code (97 atoms): 901 s on 16 vCPUs (AMD EPYC)."]}